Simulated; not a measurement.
{"formula": "Y2Mg2Cu15", "space_group": "R-3m", "property": "relaxed structure and formation energy", "method": {"name": "r²SCAN", "program": "dft", "known_error": "On alloys and other crystals with few anions or none in our tests, it missed measured formation enthalpies by 0.05 eV per atom and volumes by 1.5% on average. Its competing phases and elements may have used any of our builds. Put on one zero, their energies agreed within 0.13 meV per atom in nine of ten, but about one magnetic run in fifty ended in another state."}, "notes": ["A learned potential took the relaxation's first steps, and DFT finished it. No distortion of lower symmetry was looked for, except any that an order of spins or orbitals brings, so the crystal may be unstable against one.", "The hull is built from a list of measured and predicted phases of these elements, in the same method. Most of those were relaxed by a learned potential and then loosely by DFT, which in a few left the potential's cell as it was.", "In our tests the cohesive energies of 22 transition metals missed by 0.4 eV per atom on average, and a compound carries its elements' errors in proportion.", "The states at the Fermi level are averaged over about 0.1 eV.", "A label such as Cu1 counts that element's sites, in the structure's order.", "The formation energy is relative to hcp Y (ferromagnetic in r²SCAN, unlike the real metal; the moments lower that metal by about 40 meV per Y atom), hcp Mg and fcc Cu.", "Our list of phases has no other structure of this formula, so none was compared."], "structure": {"cell": {"a": 8.549, "c": 12.64}, "sites": [["Y", "6c", 0, 0, 0.3524], ["Mg", "6c", 0, 0, 0.1045], ["Cu", "9d", 0.5, 0, 0.5], ["Cu", "18f", 0.3005, 0, 0], ["Cu", "18h", 0.1648, 0.8352, 0.4876]], "relaxed_in": "r²SCAN", "before_relaxation": {"source": "a calculated one from the Alexandria database", "space_group": "R-3m", "cell": {"a": 8.655, "c": 12.766}, "sites": [["Y", "6c", 0, 0, 0.3527], ["Mg", "6c", 0, 0, 0.1053], ["Cu", "9d", 0.5, 0, 0.5], ["Cu", "18f", 0.3005, 0, 0], ["Cu", "18h", 0.1645, 0.8355, 0.4869]]}}, "values": {"formation_energy_eV_per_atom": -0.122, "energy_above_hull_meV_per_atom": 45, "cohesive_energy_eV_per_atom": 3.81, "band_gap_eV": 0.0, "states_at_fermi_level_per_eV_per_atom": 0.52, "unenhanced_sommerfeld_coefficient_mJ_per_K2_per_mol_of_atoms": 1.22, "density_g_per_cm3": 7.35, "volume_Å3_per_atom": 14.04, "magnetic_order": "none", "dimensions_of_bonding": 3, "is_polar": false, "nearest_neighbours_Å": {"Cu–Cu": 2.46, "Mg–Cu": 2.59, "Y–Cu": 2.98}, "neighbours": {"Y": "18 Cu at 2.98 to 3.41 Å and 1 Mg at 3.13 Å", "Mg": "12 Cu (3 at 2.59, 3 at 2.67 and 6 at 2.89 Å), 1 Mg at 2.64 Å and 1 Y at 3.13 Å", "Cu1": "8 Cu (4 at 2.48 and 4 at 2.49 Å), 2 Mg at 2.59 Å and 2 Y at 3.41 Å [icosahedron]", "Cu2": "8 Cu at 2.48 to 2.62 Å, 2 Mg at 2.89 Å and 2 Y at 3.01 Å", "Cu3": "8 Cu at 2.46 to 2.62 Å, 1 Mg at 2.67 Å and 3 Y (1 at 2.98, 1 at 3.17 and 1 at 3.32 Å) [distorted icosahedron]"}, "shortest_distances_of_other_pairs_Å": {"Y–Y": 3.73}, "lowest_mixture_of_other_formulas": [{"formula": "YMg2Cu9", "space_group": "P6_3/mmc", "share_of_atoms": 0.632, "formation_energy_eV_per_atom": -0.168, "structure_is_from": "the Materials Project"}, {"formula": "YCu5", "space_group": "P6/mmm", "share_of_atoms": 0.316, "formation_energy_eV_per_atom": -0.194, "structure_is_from": "the Materials Project"}, {"formula": "Cu", "share_of_atoms": 0.053}], "energy_above_that_mixture_meV_per_atom": 45}, "notes_on_the_results": {"notes": ["The relaxed crystal is itself among the listed phases, one from Alexandria.", "No lower state came from starting with parallel spins."]}, "run_times": {"relaxation_and_ground_state": ["The learned potential PET-MAD, first guess at the structure, which DFT may not use (19 atoms): 14 s on 4 vCPUs (Intel Xeon).", "r²SCAN single point, 4 runs (19 atoms): from 19 s (112 k-points, light settings) to 55 s (112 k-points, spin-polarised, light settings) on 4 vCPUs (Intel Xeon), summing to 2.6 min.", "r²SCAN single point (19 atoms, 400 k-points): 23 s on 16 vCPUs (Intel Xeon).", "r²SCAN relaxation (19 atoms, 175 k-points, 4 steps): 32 s on 16 vCPUs (Intel Xeon).", "r²SCAN single point with band energies (19 atoms, 175 k-points, bands at 98 k-points): 21 s on 16 vCPUs (Intel Xeon).", "Together these used 32 vCPU-minutes."]}}